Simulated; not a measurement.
{"formula": "Y7Au2Se2", "space_group": "Imm2", "property": "electric field gradients and quadrupole couplings", "method": {"name": "r²SCAN", "program": "dft", "known_error": "These runs use the DFT code's usual PAW data, as the ground state did."}, "notes": ["The gradients are for atoms at rest. Vzz is the tensor's principal value of largest size. A coupling is the size of eQVzz/h, for the isotope's tabulated quadrupole moment Q (Stone, IAEA, INDC(NDS)-0833, 2021). A site's number counts its element's sites in the structure's order.", "Spin–orbit coupling is left out, which can move the gradients at and beside Au. In our tests it moved some heavy elements' by next to nothing, and Bi's in Bi₂Se₃ by over half.", "The gradients are those of the magnetic state, whose order, uneven filling of the orbitals or slight distortion can give a site a gradient or an asymmetry that the structure's symmetry forbids. Where it makes a site's atoms differ, the largest is given. An NQR line leaves out the hyperfine field of that order, which would split it."], "caution": "Some of these results are doubtful; see the notes after them.", "values": {"sites": {"Y1": {"Vzz_1e21_V_per_m2": 7.43, "asymmetry": 0.28}, "Y2": {"Vzz_1e21_V_per_m2": -3.47, "asymmetry": 0.94}, "Y3": {"Vzz_1e21_V_per_m2": 6.36, "asymmetry": 0.6}, "Y4": {"Vzz_1e21_V_per_m2": 1.16, "asymmetry": 0.55}, "Au": {"Vzz_1e21_V_per_m2": 18.3, "asymmetry": 0.67, "Vzz_axis": "along a", "isotope": "197Au", "quadrupole_coupling_size_MHz": 242, "highest_NQR_line_MHz": 130}, "Se1": {"Vzz_1e21_V_per_m2": 4.99, "asymmetry": 0.85}, "Se2": {"Vzz_1e21_V_per_m2": 0.31, "asymmetry": 0.7}}}, "structure": {"cell": {"a": 3.969, "b": 15.224, "c": 9.593}, "sites": [["Y", "2a", 0, 0, 0], ["Y", "4d", 0, 0.1172, 0.4054], ["Y", "4d", 0, 0.3165, 0.6122], ["Y", "4d", 0, 0.367, 0.2481], ["Au", "4d", 0, 0.2393, 0.9092], ["Se", "2a", 0, 0, 0.6563], ["Se", "2b", 0, 0.5, 0.7522]], "relaxed_in": "r²SCAN", "starting_structure": "a calculated one, made by putting other elements into a structure from the Materials Project or the Crystallography Open Database and relaxing it with the learned potential PET-OMat"}, "ground_state": {"method": "r²SCAN", "program": "dft", "energy_above_hull_meV_per_atom": 37, "magnetic_order": "ferromagnetic", "kind_of_order_is_decided_in_this_method": false}, "notes_on_the_results": {"notes": ["By Löwdin's projections in the DFT code, Au's d orbitals hold 9.49 electrons, and dxy + dx²−y² − (dxz + dyz)/2 − dz² is +0.01, with z along the axis of Vzz. These counts move charge from anions to cations, so they compare only between sites with like neighbours, and to about 0.03 electron. A positive imbalance makes Vzz more positive, but uneven p orbitals, which aren't counted, often outweigh it.", "The gradient at Au is less sure than the known error says. Those of linear gold(I) were 11 to 38% too small, and those of square-planar gold(III) up to 1.9 mm/s off, most of all where the measured one is near zero.", "At Y1, Y2, Y3, Y4, Se1 and Se2, a coarser mesh of k-points may change the gradient by up to a quarter, or by 0.04 × 10²¹ V/m² where it is small.", "Where the asymmetry is near 1, Vzz's sign and axis say little.", "The remaining notes are on the crystal's structure and ground state.", "The magnetic order is undecided, since the lowest states are too close to rank with confidence. DFT often gives a metal weak moments that the real one lacks, so this one's may not be real."]}, "run_times": {"this_property": ["r²SCAN single point with electric field gradients (11 atoms, 864 k-points, spin-polarised): 5.9 min on 16 vCPUs (Intel Xeon).", "r²SCAN single point with electric field gradients on a coarser k-mesh as a check (11 atoms, 320 k-points, spin-polarised): 4.8 min on 4 vCPUs (Intel Xeon).", "r²SCAN single point (11 atoms, 320 k-points, spin-polarised): 88 s on 16 vCPUs (AMD EPYC).", "Together these used 2.3 vCPU-hours."]}}